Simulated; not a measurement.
{"formula": "Rb2KCeCl8", "space_group": "P-1", "property": "effective masses", "method": {"name": "r²SCAN+rVV10 without spin–orbit coupling or phonons, as the bare bands' conductivity masses, averaged over each edge's carriers at 300 K", "program": "The DFT code and BoltzTraP2 26.3.1"}, "notes": ["A carrier's mass is the harmonic mean over directions.", "The distance to the next band is the least at one k-point, among the states within 0.1 eV of the edge.", "A density-of-states mass is that of one band with both spins which would hold as many carriers.", "The moments are held in their order, which a real crystal may have lost at 300 K. Another order, even of nearly the same energy, can halve or double a heavy mass.", "Values are capped at 50 mₑ. A heavier mass is only rough, and the interpolation's noise can make it far too light.", "Coordinates of k are in the reciprocal axes of the conventional cell.", "The remaining notes are on the crystal's structure and ground state.", "Where the moments lie on non-metals, the gap in r²SCAN+rVV10 can be far narrower than a hybrid functional's.", "r²SCAN+rVV10 can choose the wrong magnetic order, or give one to a crystal that really has none."], "caution": "Some of these results are doubtful; see the notes after them.", "values": {"electron_mass_mₑ": "over 50", "electron_masses_by_direction_mₑ": {"along a": "over 50", "along b": "over 50", "normal to the ab plane": "over 50"}, "electron_density_of_states_mass_mₑ": 32, "effective_density_of_conduction_states_at_300_K_per_cm3": 4.6e+21, "conduction_bottom_at": "zone-boundary point k = (0.5, 0, 0.5)", "distance_to_the_next_conduction_band_of_its_spin_eV": 0.15, "distance_to_the_conduction_bottom_of_the_other_spin_eV": 0.0, "hole_mass_mₑ": 12, "hole_masses_by_direction_mₑ": {"at 14° from a": 5.1, "at 14° from b": 26, "at 3° from the normal to the ab plane": "over 50"}, "hole_density_of_states_mass_mₑ": 6.0, "effective_density_of_valence_states_at_300_K_per_cm3": 3.6e+20, "valence_top_at": "zone-boundary point k = (0, 0, 0.5)", "distance_to_the_next_valence_band_of_its_spin_eV": 0.59, "distance_to_the_valence_top_of_the_other_spin_eV": 0.45}, "structure": {"cell": {"a": 5.851, "b": 7.273, "c": 9.104, "alpha": 88.99, "beta": 71.14, "gamma": 90.42}, "sites": [["Rb", "2i", 0.3633, 0.5031, 0.2948], ["K", "1a", 0, 0, 0], ["Ce", "1b", 0, 0, 0.5], ["Cl", "2i", 0.1871, 0.5942, 1.0024], ["Cl", "2i", 0.1764, 0.7344, 0.6252], ["Cl", "2i", 0.1972, 0.2479, 0.6268], ["Cl", "2i", 0.362, 0.0048, 0.2338]], "relaxed_in": "r²SCAN+rVV10", "starting_structure": "a calculated one from the Alexandria database"}, "ground_state": {"method": "r²SCAN+rVV10", "program": "dft", "energy_above_hull_meV_per_atom": 72, "magnetic_order": "ferromagnetic", "kind_of_order_is_decided_in_this_method": false}, "notes_on_the_results": {"notes": ["The conduction band comes within 0.02 eV of its bottom at the zone-boundary point k = (0, 0, 0.5) too.", "Electrons, whose edge lies at the zone-boundary point k = (0.5, 0, 0.5): 720 mₑ along a, 12000 along b and over 100000 normal to the ab plane, with a harmonic mean of 2000. Their band comes within 0.02 eV of that edge at the zone-boundary point k = (0, 0, 0.5), where the gap counts as direct. Their density-of-states mass, that of one band with both spins which would hold as many carriers as all their valleys do, is 32.1 mₑ. At the edge's own wavevector, the next band of its spin lies 0.19 eV higher. Among the states within 0.1 eV of the edge, that vertical distance falls to about 0.15 eV. The other spin's edge lies at about the same level.", "Holes, whose edge lies at the zone-boundary point k = (0, 0, 0.5): 5.14 mₑ at 14° from a, 25.8 at 14° from b and 120 at 3° from the normal to the ab plane, with a harmonic mean of 12.4. Their density-of-states mass, that of one band with both spins which would hold as many carriers as all their valleys do, is 5.95 mₑ. At the edge's own wavevector, the next band of its spin lies 0.69 eV lower. Among the states within 0.1 eV of the edge, that vertical distance falls to about 0.59 eV. The other spin's edge lies about 0.45 eV lower.", "HSE06 puts the conduction bottom at zone-boundary point k = (0.5, 0, 0), so the electrons' masses may differ from these.", "The gap of these bands, 1.02 eV, is well under HSE06's, 2.33, so their edges may be other states than the real ones, or have other shapes.", "The conduction band may be cerium's 4f, which r²SCAN misplaces.", "The remaining notes are on the crystal's structure and ground state.", "The crystal's relaxation moved far from the starting structure.", "The magnetic order is undecided, since the lowest states are too close to rank with confidence."], "on_the_method": {"known_error": "We have no test on magnets or on bands as narrow as its electrons' and holes', whose masses depend strongly on the functional, and whose real carriers often hop as small polarons."}}, "run_times": {"this_property": ["r²SCAN+rVV10 single point with band energies, 5 runs (12 atoms, 112 k-points, spin-polarised): from 25 s (bands at 293 k-points) to 57 s (bands at 1 k-point) on 16 vCPUs, summing to 2.8 min.", "BoltzTraP2, band interpolation and Boltzmann transport (12 atoms, 18 bands, 327 irreducible k-points): 5 s on 4 vCPUs (AMD EPYC).", "Together these used 44 vCPU-minutes."]}}